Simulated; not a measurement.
{"formula": "SrHI3O9", "space_group": "P2_1/c", "property": "the gap in a hybrid whose share of exact exchange follows the crystal's screening", "method": {"name": "a dielectric-dependent hybrid, starting from the crystal as relaxed in r²SCAN", "program": "dft", "run_in": "DD-r²SCANH with spin–orbit coupling", "in_general": "DD-r²SCANH is r²SCAN with a share 1/ε∞ of exact exchange at every range. Elements beyond Ni bring spin–orbit coupling, except beside some lanthanides. Zero-point motion, narrowing wide gaps by up to 1 eV, is omitted. Allowing for both, over 39 solids (Riemelmoser et al., 2026, Nat. Commun. 17, 8323) its mean error was 0.1 eV for gaps under 4.5 eV and 0.4 above. HSE06 rivals it only below 2 eV. The DFT code gives the permittivity and the levels, and our own scripts find the band edges among them.", "caveats": ["This hybrid has no fitted number, but its authors chose r²SCAN as its base by agreement with measured band gaps, and this crystal may have been among those compared."]}, "notes": ["The DFT code calculated the crystal as relaxed in r²SCAN, with no atom moved, in the dielectric-dependent hybrid DD-r²SCANH, which here is r²SCAN with 27.9% exact exchange at every range."], "values": {"band_gap_by_DD-r²SCANH_in_eV": 5.75, "excess_of_the_least_direct_gap_over_the_band_gap_by_DD-r²SCANH_in_eV": 0.01, "electronic_permittivity_by_r²SCAN": 3.58}, "structure": {"cell": {"a": 7.085, "b": 16.1, "c": 7.385, "beta": 93.13}, "sites": [["Sr", "4e", 0.2401, 0.0437, 0.376], ["H", "4e", 0.0545, 0.63, 0.8138], ["I", "4e", 0.1515, 0.2307, 0.0324], ["I", "4e", 0.2667, 0.5256, 0.3772], ["I", "4e", 0.3814, 0.6859, 0.8641], ["O", "4e", 0.1147, 0.5144, 0.1736], ["O", "4e", 0.1401, 0.1849, 0.259], ["O", "4e", 0.1528, 0.1628, 0.6152], ["O", "4e", 0.1764, 0.0547, 0.0191], ["O", "4e", 0.1785, 0.6114, 0.769], ["O", "4e", 0.2198, 0.7455, 0.4695], ["O", "4e", 0.4094, 0.2213, 0.0129], ["O", "4e", 0.4459, 0.615, 0.0454], ["O", "4e", 0.478, 0.0245, 0.8011]], "relaxed_in": "r²SCAN", "starting_structure": "a calculated one from the Open Quantum Materials Database"}, "notes_on_the_results": {"notes": ["That share is the inverse of the electronic permittivity, which by perturbation theory in r²SCAN is 3.58, the mean of the principal values 3.30, 3.57 and 3.88.", "Band gap in DD-r²SCANH, with spin–orbit coupling: 5.75 eV, indirect, from Γ to the zone-boundary point k = (0.5, 0, 0). The least direct gap is 5.77 eV, at the zone-boundary point k = (0.5, 0, 0). Without the coupling the band gap is 5.81 eV. The change that the coupling makes was found on a coarser k-mesh. Here k is in the reciprocal axes of the conventional cell."]}, "run_times": {"this_calculation": ["r²SCAN DFPT permittivity and Born charges with their ground state (56 atoms, 12 k-points, further k-points of its own for the field's response): 4.2 min on 16 vCPUs (Intel Xeon).", "r²SCAN-based global hybrid single point with band energies, 2 runs (56 atoms): 4.3 min (6 k-points, bands at 6 k-points) and 11 min (8 k-points, bands at 4 k-points) on 32 vCPUs.", "r²SCAN+SOC single point with band energies (56 atoms, 8 k-points, with a search for the band edges over many further k-points): 56 s on 16 vCPUs (AMD EPYC).", "r²SCAN-based global hybrid+SOC single point with band energies (56 atoms, 6 k-points, bands at 1 k-point): 18 min on 32 vCPUs (AMD EPYC).", "Together these used 19 vCPU-hours."]}}